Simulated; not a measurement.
{"formula": "VCuSi2", "space_group": "P4/nmm", "property": "Bader charges", "method": {"name": "r²SCAN, with Bader's analysis of the density", "program": "our DFT code", "known_error": "In our tests on over 100 crystals, our DFT code's and VASP's mean charges of an element differed by 0.01 e in the median, and by about 0.3 e at most, in perchlorates, where our DFT code's match a calculation with all the electrons."}, "notes": ["A Bader charge is not an oxidation state: in a salt it's usually smaller, and in an alloy it also counts how the atoms share the space.", "Our own script averages the atoms' charges, and gives any maximum of the density on a bond between two like atoms of a non-metal or metalloid to those atoms.", "Electrons between the atoms, as in an electride, count as an atom's unless the density has a maximum there."], "values": {"mean_charges_e": {"V": 0.89, "Cu": -0.22, "Si": -0.34}, "mean_basin_volumes_Å3": {"V": 10.0, "Cu": 11.5, "Si": 14.3}}, "structure": {"origin_choice": 2, "cell": {"a": 3.472, "c": 8.308}, "sites": [["V", "2c", 0.25, 0.25, 0.2785], ["Cu", "2a", 0.75, 0.25, 0], ["Si", "2b", 0.75, 0.25, 0.5], ["Si", "2c", 0.25, 0.25, 0.802]], "relaxed_in": "r²SCAN", "starting_structure": "a calculated one from the Open Quantum Materials Database"}, "ground_state": {"method": "r²SCAN", "program": "our DFT code", "energy_above_hull_meV_per_atom": 32, "magnetic_order": "none"}, "run_times": {"this_property": ["Our DFT code, r²SCAN single point with Bader charges (8 atoms, 800 k-points): 18 s on 4 vCPUs (AMD EPYC)."]}}